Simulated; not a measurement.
{"formula": "La6Pd2Sn", "space_group": "Immm", "property": "plasma frequency and Fermi velocity", "method": {"name": "r²SCAN", "program": "The DFT code and BoltzTraP2 26.3.1", "known_error": "In our tests on 28 metals, its plasma frequencies missed the measured ones by 13% in the median and were mostly too high, most of all in the magnets Fe and FeSn, at 1.7 and 2.6 times the measured."}, "notes": ["BoltzTraP2 interpolated the bands from 1166 irreducible k-points. The sums over the Fermi surface are at 300 K, without spin–orbit coupling. The plasma frequency is Drude's, unscreened. All electrons are taken to have one mean free path λ, which isn't calculated. Correlations that make electrons heavier are left out."], "values": {"plasma_frequency_eV": 1.85, "rms_fermi_velocity_1e5_m_per_s": 2.17, "resistivity_times_mean_free_path_1e-16_ohm_m2": 33.4, "lowest_plasma_frequency_eV": 1.66, "highest_plasma_frequency_eV": 2.01, "resistivity_times_mean_free_path_along_best_axis_1e-16_ohm_m2": 29.9, "resistivity_times_mean_free_path_along_worst_axis_1e-16_ohm_m2": 39.8}, "structure": {"cell": {"a": 9.597, "b": 10.763, "c": 10.977}, "sites": [["La", "8l", 0, 0.2998, 0.2247], ["La", "8m", 0.1985, 0, 0.1749], ["La", "8n", 0.2906, 0.3183, 0], ["Pd", "4g", 0, 0.1406, 0], ["Pd", "4i", 0, 0, 0.3707], ["Sn", "2b", 0, 0.5, 0.5], ["Sn", "2d", 0.5, 0, 0.5]], "relaxed_in": "r²SCAN", "starting_structure": "a calculated one from the Alexandria database"}, "ground_state": {"method": "r²SCAN", "program": "dft", "energy_above_hull_meV_per_atom": 63, "magnetic_order": "none"}, "notes_on_the_results": {"notes": ["The plasma frequency is 2.01 eV along a, 1.87 along b and 1.66 along c, with a root mean square of 1.85. On their own k-mesh, these sums have 0.88 states per eV and atom at the Fermi level.", "The resistivity times λ is 29.9 × 10⁻¹⁶ Ω m² along a, 32.1 along b and 39.8 along c, with a harmonic mean of 33.4."]}, "run_times": {"this_property": ["r²SCAN single point with band energies, 10 runs (18 atoms, 96 k-points): from 30 s (bands at 27 k-points) to 3.5 min (bands at 439 k-points) on 16 vCPUs, summing to 18 min.", "BoltzTraP2, band interpolation and Boltzmann transport, 5 runs (18 atoms, 13 bands): from 3 s (27 irreducible k-points) to 16 s (1,166 irreducible k-points) on 4 vCPUs (AMD EPYC), summing to 31 s.", "Together these used 5.0 vCPU-hours."]}}